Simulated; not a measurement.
{"formula": "Mn3Sb2O4Br4", "space_group": "Cmce", "property": "electric field gradients and quadrupole couplings", "method": {"name": "r²SCAN+U+rVV10 (U = 1.7 eV on Mn)", "program": "dft", "known_error": "In our tests on 74 crystals, none a known magnet or with a U, 83 quadrupole couplings lay typically 10% from the measured ones, but small ones can be far off, and in four salts with nearly degenerate d orbitals Fe's Mössbauer splittings were mostly 1.6 to 3 times too large."}, "notes": ["The gradients are for atoms at rest. Vzz is the tensor's principal value of largest size. A coupling is the size of eQVzz/h, for the isotope's tabulated quadrupole moment Q (Stone, IAEA, INDC(NDS)-0833, 2021). A site's number counts its element's sites in the structure's order.", "Spin–orbit coupling is left out, which can move the gradients at and beside Sb. In our tests it moved some heavy elements' by next to nothing, and Bi's in Bi₂Se₃ by over half.", "The gradients are those of the magnetic state, whose order, uneven filling of the orbitals or slight distortion can give a site a gradient or an asymmetry that the structure's symmetry forbids. Where it makes a site's atoms differ, the largest is given. An NQR line leaves out the hyperfine field of that order, which would split it.", "The remaining notes are on the crystal's structure and ground state.", "In our tests on oxides, the gap in r²SCAN with a U missed measured ones by 0.5 eV on average, and was about as often too wide as too narrow.", "r²SCAN+U+rVV10 can choose the wrong magnetic order, or give one to a crystal that really has none."], "caution": "Some of these results are doubtful; see the notes after them.", "values": {"sites": {"Mn1": {"Vzz_1e21_V_per_m2": -11.7, "asymmetry": 0.27, "isotope": "55Mn", "quadrupole_coupling_size_MHz": 93.6, "highest_NQR_line_MHz": 27.7}, "Mn2": {"Vzz_1e21_V_per_m2": -11.0, "asymmetry": 0.07, "isotope": "55Mn", "quadrupole_coupling_size_MHz": 88.0, "highest_NQR_line_MHz": 26.4}, "Sb": {"Vzz_1e21_V_per_m2": -40.8, "asymmetry": 0.58, "isotope": "121Sb", "quadrupole_coupling_size_MHz": 536, "highest_NQR_line_MHz": 152}, "O1": {"Vzz_1e21_V_per_m2": -8.05, "asymmetry": 0.92, "isotope": "17O", "quadrupole_coupling_size_MHz": 4.99, "highest_NQR_line_MHz": 1.34}, "O2": {"Vzz_1e21_V_per_m2": -7.55, "asymmetry": 0.91, "isotope": "17O", "quadrupole_coupling_size_MHz": 4.67, "highest_NQR_line_MHz": 1.25}, "Br1": {"Vzz_1e21_V_per_m2": 6.05, "asymmetry": 0.72, "Vzz_axis": "at 37° to its shortest bond (to Mn)", "isotope": "79Br", "quadrupole_coupling_size_MHz": 45.1, "highest_NQR_line_MHz": 24.4}, "Br2": {"Vzz_1e21_V_per_m2": 4.77, "asymmetry": 0.77, "Vzz_axis": "along a", "isotope": "79Br", "quadrupole_coupling_size_MHz": 35.6, "highest_NQR_line_MHz": 19.5}}}, "structure": {"cell": {"a": 6.467, "b": 12.47, "c": 14.632}, "sites": [["Mn", "4a", 0, 0, 0], ["Mn", "8e", 0.25, 0.0121, 0.25], ["Sb", "8f", 0, 0.1124, 0.4473], ["O", "8d", 0.308, 0, 0], ["O", "8f", 0, 0.0457, 0.3275], ["Br", "8f", 0, 0.1279, 0.838], ["Br", "8f", 0, 0.1656, 0.1217]], "relaxed_in": "r²SCAN+U+rVV10 (U = 1.7 eV on Mn)", "starting_structure": "a guess, made by putting other elements into another crystal's structure, and relaxing or resizing it with learned potentials"}, "ground_state": {"method": "r²SCAN+U+rVV10", "program": "dft", "energy_above_hull_meV_per_atom": 23, "magnetic_order": "antiferromagnetic"}, "notes_on_the_results": {"notes": ["By Löwdin's projections, Br1's p orbital along the axis of Vzz holds 1.84 electrons, and the two across it 1.89 each on average; Br2's p orbital along the axis of Vzz holds 1.84 electrons, and the two across it 1.88 each on average. These counts move charge from anions to cations, so they compare only between sites with like neighbours, and to about 0.03 electron. In our tests an imbalance of under 0.2 electron followed the gradient poorly.", "Where the asymmetry is near 1, Vzz's sign and axis say little."]}, "run_times": {"this_property": ["r²SCAN+U+rVV10 single point with electric field gradients (26 atoms, 80 k-points, spin-polarised): 2.5 min on 16 vCPUs (Intel Xeon).", "r²SCAN+U+rVV10 single point (26 atoms, 80 k-points, spin-polarised): 3.1 min on 16 vCPUs (Intel Xeon).", "Together these used 90 vCPU-minutes."]}}